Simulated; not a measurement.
{"formula": "Ce3Am2O10", "space_group": "C2/m", "property": "Bader charges", "method": {"name": "r²SCAN, with Bader's analysis of the density", "program": "our DFT code", "known_error": "In our tests on over 100 crystals, our DFT code's and VASP's mean charges of an element differed by 0.01 e in the median, and by about 0.3 e at most, in perchlorates, where our DFT code's match a calculation with all the electrons."}, "notes": ["A Bader charge is not an oxidation state: in a salt it's usually smaller, and in an alloy it also counts how the atoms share the space.", "Our own script averages the atoms' charges, and gives any maximum of the density on a bond between two like atoms of a non-metal or metalloid to those atoms.", "The values leave out spin–orbit coupling.", "The remaining notes are on the crystal's structure and ground state.", "Nearly all the compounds of Am from which the hull is built are copies of like elements' compounds, so a missing competing phase is likelier than usual.", "A partly filled 5f shell has several states in r²SCAN, and a calculation can end in one that is up to 0.1 eV per atom above the lowest, with another gap and another ranking of the magnetic orders. In our tests against measurement, r²SCAN bound trivalent americium too weakly, by about 0.8 eV for each Am atom, and tetravalent by 0.4. So it can make americium divalent where it really isn't.", "The ground state's moments on americium are the spins alone, without the orbital moments that spin–orbit coupling brings. In trivalent americium, the usual kind, the orbital moment cancels the spin, so americium may really have no moment.", "r²SCAN puts the filled 5f levels of americium too high and the empty ones too low, so the real gap may be much wider than r²SCAN's, as it was by 1.5 to 2 eV in our tests of three dioxides.", "r²SCAN can choose the wrong magnetic order, or give one to a crystal that really has none."], "caution": "The crystal's structure or ground state is in some doubt; see the notes after the results.", "structure": {"cell": {"a": 12.104, "b": 5.415, "c": 8.585, "beta": 134.96}, "sites": [["Ce", "2a", 0, 0, 0], ["Ce", "4i", 0.4007, 0, 0.6004], ["Am", "4i", 0.2, 0, 0.8], ["O", "4h", 0, 0.2467, 0.5], ["O", "8j", 0.1018, 0.2502, 0.9005], ["O", "8j", 0.2003, 0.2515, 0.2994]], "relaxed_in": "r²SCAN", "starting_structure": "a guess, made by putting other elements into another crystal's structure, with its cell estimated from like compounds, by learned potentials and a fit to DFT's volumes"}, "values": {"mean_charges_e": {"Ce": 2.4, "Am": 2.4, "O": -1.2}, "mean_basin_volumes_Å3": {"Ce": 14.9, "Am": 15.1, "O": 12.4}}, "ground_state": {"method": "r²SCAN", "program": "our DFT code", "energy_above_hull_meV_per_atom": 13, "magnetic_order": "antiferromagnetic", "kind_of_order_is_decided_in_this_method": false}, "notes_on_the_results": {"notes": ["The remaining notes are on the crystal's structure and ground state.", "The magnetic order is undecided, since the lowest states are too close to rank with confidence.", "The gap depends on the order: in r²SCAN and on the same k-points, another state, with a net moment of 10.0 μB per formula unit, has a gap that is 0.37 eV narrower.", "A distortion to a lower symmetry strains the crystal by up to 1.4% and shifts atoms by up to 0.09 Å, which is averaged out in the structure that is given."]}, "run_times": {"this_property": ["Our DFT code, r²SCAN single point with Bader charges (30 atoms, 240 k-points, spin-polarised): 11 min on 16 vCPUs (Intel Xeon)."]}}